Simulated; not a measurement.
{"formula": "CdIn2GeAs4", "space_group": "I-42m", "property": "point defect", "of": {"defect": "Sb on Ge's site"}, "method": {"name": "r²SCAN+rVV10 supercell at one k-point, searched from several starting structures in PBEsol, corrected for its size, and set against HSE06's band edges", "program": "VASP 6.6.1, with our DFT code for the band edges and the permittivity, and pydefect 0.10.1 for the correction", "known_error": "Twenty donors' levels were 0.15 eV from measured ones on average, but the seven deeper than 0.1 eV were 0.4 off and the worst 1.4; formation energies were 0.5 eV off for Schottky and Frenkel pairs, nearly all in halides, and a like calculation of neutral oxygen vacancies was 0.8 eV off."}, "caution": "Some of these results are doubtful; see the notes after them.", "values": {"host_band_gap_eV": 0.47, "stable_charges": [1, 0], "transition_levels": [{"charges": "+1/0", "above_valence_band_eV": 0.46, "below_conduction_band_eV": 0.0, "kind": "shallow donor"}], "formation_energy_with_fermi_level_at_valence_band_top_eV": {"+1": 0.19, "0": 0.66}, "formation_energy_with_fermi_level_in_mid_gap_eV": 0.43, "growth_for_these_energies": {"favours_the_defect": "most", "chemical_potentials_from_elements_at_0_K_eV": {"Sb": 0.0, "Ge": -0.12}, "in_equilibrium_with": ["the phases into which the crystal would decompose, in its place", "elemental Sb", "solid InAs from the Materials Project", "solid Cd₂GeAs₄ from the Materials Project"]}}, "structure": {"cell": {"a": 6.024, "c": 11.69}, "sites": [["Cd", "2a", 0, 0, 0], ["In", "4d", 0, 0.5, 0.25], ["Ge", "2b", 0, 0, 0.5], ["As", "8i", 0.235, 0.235, 0.3811]], "relaxed_in": "r²SCAN+rVV10", "starting_structure": "a calculated one from the Alexandria database"}, "ground_state": {"method": "r²SCAN+rVV10", "program": "our DFT code", "energy_above_hull_meV_per_atom": 6, "magnetic_order": "none"}, "notes_on_the_results": {"notes": ["Charges from +1 to −1 were calculated, in a supercell of 48 atoms whose images lie 11.2 Å apart. There, at one mean-value k-point, away from Γ, VASP relaxed ten defect structures with PBEsol, and then, with r²SCAN+rVV10, the best at each charge that the defect held. A relaxation stops, often at its first step in the second functional, once it is predicted to gain under 4 meV more in the first or 8 meV in the second, and that gain is counted. One that runs out of steps may have up to 50 meV left. The size correction (after Kumagai and Oba) uses a static permittivity of 15.4 to 15.5 by axis, from our DFT code's perturbation theory with r²SCAN. That functional gives this crystal a direct gap of only 0.16 eV, so the permittivity is a rough one, from a coarse k-mesh that avoids the points of high symmetry.", "Aligned by the mean electrostatic potential, HSE06's valence-band top lies 0.14 eV below r²SCAN+rVV10's, and its conduction-band bottom 0.18 eV above r²SCAN+rVV10's, whose gap is 0.14 eV with the supercell's settings. Unless it is said below, a deep level stays put while those edges move, so its depth changes by that edge's shift.", "The level (+1/0) is shallow: no deeper state of its electron was found by a search that began in PBEsol, and a hydrogen-like model with a calculated band mass of 0.051 free-electron masses binds it by under 0.01 eV.", "At a charge of +1, it has 4 As at 2.59 Å, where Ge had 4 As at 2.44 Å.", "These energies put the crystal 6 meV per atom above its competing phases of other formulas, which is within the functional's error, so it is taken as level with them, which narrows the chemical potentials' range or fixes them.", "With the Fermi level at the valence-band top, the formation energy is 2.47 eV at a charge of −1. By these runs that charge is never stable, and in a larger cell the defect may not keep it.", "With so narrow a gap in r²SCAN the bands are far from parabolic, so the band mass is rough, and so is a shallow level's depth. Only the nearest neighbours are listed, so longer bonds may be left out.", "The remaining notes are on the crystal's structure and ground state.", "In r²SCAN+rVV10, a gap as narrow as this crystal's is often half the real one, or less."]}, "run_times": {"this_property": ["Our DFT code, r²SCAN single point, 2 runs (8 atoms): 11 s (75 k-points) and 14 s (200 k-points) on 4 vCPUs (AMD EPYC).", "Our DFT code, r²SCAN single point with band energies, 5 runs (8 atoms, 5×5×5 k-mesh): from 8 s (bands at 4 k-points) to 22 s (bands at 70 k-points) on 4 vCPUs (AMD EPYC), summing to 64 s.", "Our DFT code, HSE06 single point (8 atoms, 75 k-points): 41 s on 16 vCPUs (AMD EPYC).", "Our DFT code, HSE06 single point with band energies (8 atoms, 75 k-points, bands at 3 k-points): 69 s on 16 vCPUs (AMD EPYC).", "Our DFT code, r²SCAN DFPT permittivity and Born charges with their ground state (8 atoms, 75 k-points): 11 min on 4 vCPUs (AMD EPYC).", "Our DFT code, r²SCAN DFPT Γ-point phonons with their ground state (8 atoms, 75 k-points): 10 min on 16 vCPUs (AMD EPYC).", "pydefect, finite-size charge corrections, 10 runs: 2 s each on 4 vCPUs, summing to 20 s.", "Its runs, timed or not, include those on the perfect crystal, and any on an element, but not those behind its hull of competing phases."]}}